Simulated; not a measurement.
{"formula": "BaV3O8", "space_group": "P-1", "property": "orbital make-up of the electronic states", "method": {"name": "r²SCAN+U (U = 1 eV on V), with Löwdin's projections of the states", "program": "our DFT code", "known_error": "In our tests on eleven compounds of Cr to Ni, VASP's U, which acts on other orbitals than our DFT code's, gave the d states 1 to 9 points more of the valence edge, in one made the lowest empty state another band's, and moved the d states' centre up by up to 0.4 eV and the anion's p down by up to 0.6 in the five where those were compared, while another choice of orbitals often changes a share by 10 to 60% of itself."}, "notes": ["Our DFT code projects the states on free atoms' orbitals, made orthogonal by Löwdin's method, and our own script averages over energy, so counts and shares are approximate.", "A shell's centre is the mean energy of the middle 80% of its filled states, over all its element's atoms, and its marks are the means around their 10% and 90% points. Its count includes its share of the bonds, so a formally empty shell has one too.", "What a shell has below the lowest energy that is counted, as in the 2s bands of N, O and F, is left out, so its count can be short.", "Energies are from the valence-band top, and states are counted down to −12 eV, or −17 for Ba 5p. A shell may have gaps between its marks, so its centre is a mean and needn't be a level. Weight in a distant band can pull a mark far out, and the centre too.", "The U lowers the filled states of the shell that it acts on and raises the empty ones, so these figures depend on its size.", "The shares of the highest filled and the lowest empty state are means over any states that are degenerate with them. Those within 0.3 eV can differ, since a flatter band nearby can outweigh that state.", "The rest of the states lies in shells that aren't named, such as most elements' outer s, or in no orbital, as between the atoms. Most metals' empty p shells aren't projected on, so their neighbours' counts and shares take in part of that weight.", "The empty d shell of Ba is projected on for the shares, and not for the counts.", "The d shell of Ba is wide enough to take in part of the neighbours' states, so its weight in the filled states can be too high.", "These states are calculated without spin–orbit coupling, which would split Ba 5p.", "The remaining notes are on the crystal's structure and ground state.", "r²SCAN+U can choose the wrong magnetic order, or give one to a crystal that really has none.", "A U can give moments to a compound with one d electron that really has none, as it does the metal SrVO₃, and VO₂, whose ions really pair.", "With a U, an order of the d orbitals can distort a crystal far more than it really does."], "caution": "The crystal's structure or ground state is in some doubt; see the notes after the results.", "values": {"filled_shells": {"Ba 5p": {"electrons_per_atom": 5.9, "centre_eV": -11.55, "lower_mark_eV": -11.6, "upper_mark_eV": -11.2}, "V 3d": {"electrons_per_atom": 2.9, "centre_eV": -4.06, "lower_mark_eV": -5.3, "upper_mark_eV": -1.4}, "O 2p": {"electrons_per_atom": 4.8, "centre_eV": -3.22, "lower_mark_eV": -5.1, "upper_mark_eV": -1.6}}, "shares_within_0.3_eV_of_the_valence_band_top_percent": {"V 3d": 69, "O 2p": 28, "Ba 5d": 1, "the rest": 2}, "shares_within_0.3_eV_of_the_conduction_band_bottom_percent": {"V 3d": 82, "O 2p": 15, "Ba 5d": 1, "the rest": 2}, "shares_of_the_highest_filled_state_percent": {"V 3d": 65, "O 2p": 32, "the rest": 2}, "shares_of_the_lowest_empty_state_percent": {"V 3d": 82, "O 2p": 14, "Ba 5d": 3, "the rest": 1}, "other_spins_edge_below_the_valence_band_top_eV": 1.28, "other_spins_edge_above_the_conduction_band_bottom_eV": 0.51, "top_and_bottom_have_opposite_spins": false}, "structure": {"cell": {"a": 5.028, "b": 5.046, "c": 7.808, "alpha": 89.72, "beta": 71.23, "gamma": 60.32}, "sites": [["Ba", "1a", 0, 0, 0], ["V", "1g", 0, 0.5, 0.5], ["V", "2i", 0.4769, 0.7651, 0.2842], ["O", "2i", 0.1216, 0.758, 0.3437], ["O", "2i", 0.2156, 0.5245, 0.6477], ["O", "2i", 0.3642, 0.3169, 0.9441], ["O", "2i", 0.4076, 0.1292, 0.3394]], "relaxed_in": "r²SCAN+U (U = 1 eV on V)", "starting_structure": "a calculated one from the Alexandria database"}, "ground_state": {"method": "r²SCAN+U", "program": "our DFT code", "energy_above_hull_meV_per_atom": 54, "magnetic_order": "ferromagnetic", "kind_of_order_is_decided_in_this_method": false}, "notes_on_the_results": {"notes": ["The highest energy at which Ba 5p holds most of the states is −11.32 eV, and the next band begins 5.60 eV above that.", "The remaining notes are on the crystal's structure and ground state.", "The crystal's relaxation began in space group R-3 with 12 atoms in the primitive cell, and didn't keep that symmetry.", "The crystal lies 54 meV per atom above another structure of this formula, one from the Materials Project in space group P2_1/m.", "The magnetic order is undecided, since the lowest states are too close to rank with confidence.", "The electrons with a U may settle in several states, and this is the lowest that a search found in this cell."]}, "run_times": {"this_property": ["Our DFT code, r²SCAN+U single point with density of states, 2 runs (12 atoms, 144 k-points, 1,456-point k-mesh for the density of states, spin-polarised): 72 s each on 16 vCPUs (AMD EPYC).", "Of these, the runs added for the analysis of the shells (methods run: r²SCAN+U) used 19 vCPU-minutes.", "Of these, the runs added for the analysis of the band edges (methods run: r²SCAN+U) used 19 vCPU-minutes.", "A calculation may also rest on runs that weren't added for it."]}}